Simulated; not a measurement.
{"formula": "Ca3LaV4O12", "space_group": "Pm", "property": "plasma frequency and Fermi velocity", "method": {"name": "r²SCAN+U (U = 1 eV on V)", "program": "The DFT code and BoltzTraP2 26.3.1", "known_error": "In our tests on 28 metals, its plasma frequencies missed the measured ones by 13% in the median and were mostly too high, most of all in the magnets Fe and FeSn, at 1.7 and 2.6 times the measured."}, "notes": ["BoltzTraP2 interpolated the bands from 1288 irreducible k-points. The sums over the Fermi surface are at 300 K, without spin–orbit coupling. The plasma frequency is Drude's, unscreened. All electrons are taken to have one mean free path λ, which isn't calculated. Correlations that make electrons heavier are left out.", "These figures depend on the U, and this method can leave a real Mott insulator metallic.", "These are the figures of the magnetic order that is given, and can change much with that order.", "The remaining notes are on the crystal's structure and ground state.", "r²SCAN+U can choose the wrong magnetic order, or give one to a crystal that really has none.", "A U can give moments to a compound with one d electron that really has none, as it does the metal SrVO₃, and VO₂, whose ions really pair."], "caution": "Some of these results are doubtful; see the notes after them.", "values": {"plasma_frequency_eV": 1.74, "rms_fermi_velocity_1e5_m_per_s": 3.94, "resistivity_times_mean_free_path_1e-16_ohm_m2": 63.6, "lowest_plasma_frequency_eV": 0.03, "highest_plasma_frequency_eV": 2.19, "resistivity_times_mean_free_path_along_best_axis_1e-16_ohm_m2": 40.2, "resistivity_times_mean_free_path_along_worst_axis_1e-16_ohm_m2": null}, "structure": {"cell": {"a": 5.357, "b": 7.726, "c": 5.362, "beta": 90}, "sites": [["Ca", "1a", 0, 0, 0], ["Ca", "1a", 0.4921, 0, 0.5038], ["Ca", "1b", 0.5023, 0.5, 0.5664], ["La", "1b", 0.9923, 0.5, 0.0583], ["V", "2c", 0.4956, 0.2441, 0.034], ["V", "2c", 0.9964, 0.2444, 0.5339], ["O", "1a", 0.5666, 0, 0.0592], ["O", "1a", 0.9247, 0, 0.5476], ["O", "1b", 0.0651, 0.5, 0.5314], ["O", "1b", 0.4384, 0.5, 0.0145], ["O", "2c", 0.2021, 0.2166, 0.2559], ["O", "2c", 0.2848, 0.2131, 0.7604], ["O", "2c", 0.704, 0.2874, 0.3131], ["O", "2c", 0.7847, 0.2771, 0.8124]], "relaxed_in": "r²SCAN+U (U = 1 eV on V)", "starting_structure": "a guess, made by putting other elements into another crystal's structure, and relaxing or resizing it with learned potentials"}, "ground_state": {"method": "r²SCAN+U", "program": "dft", "energy_above_hull_meV_per_atom": 0, "magnetic_order": "antiferromagnetic"}, "notes_on_the_results": {"notes": ["The plasma frequency is 2.19 eV at 10° from c, 2.07 at 10° from the normal to the bc plane and 0.03 along b, with a root mean square of 1.74. On their own k-mesh, these sums have 0.083 states per eV and atom at the Fermi level.", "The resistivity times λ is 40.2 × 10⁻¹⁶ Ω m² at 6° from c, 45.0 at 6° from a and over 100000 along b, with a harmonic mean of 63.6. A product of over 999 isn't given as a value, since it is only rough, and the k-mesh's noise can make it far too low.", "A plasma frequency under 0.2 eV may be mostly the k-mesh's noise.", "The remaining notes are on the crystal's structure and ground state.", "The crystal comes out as a metal with its U, which suits insulators: a U favours moments, and an order of charges or orbitals that would open a gap can be missed."]}, "run_times": {"this_property": ["r²SCAN+U single point with band energies, 6 runs (20 atoms, 392 k-points, spin-polarised): from 1.8 min (bands at 176 k-points) to 2.9 min (bands at 644 k-points) on 16 vCPUs (AMD EPYC), summing to 14 min.", "BoltzTraP2, band interpolation and Boltzmann transport, 3 runs (20 atoms, 4 bands): from 2 s (176 irreducible k-points) to 9 s (1,288 irreducible k-points) on 4 vCPUs (AMD EPYC), summing to 14 s.", "Together these used 3.8 vCPU-hours."]}}